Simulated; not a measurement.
{"formula": "Sr3Al2Ge2", "space_group": "C2/m", "property": "Bader charges", "method": {"name": "r²SCAN, with Bader's analysis of the density", "program": "our DFT code", "known_error": "In our tests on over 100 crystals, our DFT code's and VASP's mean charges of an element differed by 0.01 e in the median, and by about 0.3 e at most, in perchlorates, where our DFT code's match a calculation with all the electrons."}, "notes": ["A Bader charge is not an oxidation state: in a salt it's usually smaller, and in an alloy it also counts how the atoms share the space.", "Our own script averages the atoms' charges, and gives any maximum of the density on a bond between two like atoms of a non-metal or metalloid to those atoms.", "Electrons between the atoms, as in an electride, count as an atom's unless the density has a maximum there."], "caution": "The crystal's structure or ground state is in some doubt; see the notes after the results.", "values": {"mean_charges_e": {"Sr": 1.34, "Al": -0.25, "Ge": -1.76}, "mean_basin_volumes_Å3": {"Sr": 21.7, "Al": 27.4, "Ge": 40.8}}, "structure": {"cell": {"a": 11.77, "b": 4.643, "c": 8.201, "beta": 115.94}, "sites": [["Sr", "2a", 0, 0, 0], ["Sr", "4i", 0.177, 0, 0.622], ["Al", "4i", 0.308, 0, 0.0704], ["Ge", "4i", 0.4796, 0, 0.6553]], "relaxed_in": "r²SCAN", "starting_structure": "a calculated one from the Alexandria database"}, "ground_state": {"method": "r²SCAN", "program": "our DFT code", "energy_above_hull_meV_per_atom": 97, "magnetic_order": "none"}, "notes_on_the_results": {"notes": ["The remaining notes are on the crystal's structure and ground state.", "The crystal lies 97 meV per atom above another structure of this formula, one from the Materials Project in space group Immm."]}, "run_times": {"this_property": ["Our DFT code, r²SCAN single point with Bader charges (7 atoms, 450 k-points): 17 s on 16 vCPUs (Intel Xeon)."]}}